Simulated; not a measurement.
{"property": "capture of carriers at a defect's level", "host": "Hf₀.₅Zr₀.₅O₂ in hafnia's polar orthorhombic form, with Hf and Zr in alternate (001) planes", "formula": "HfZrO4", "space_group": "Pc", "defect": "Al on a site of Zr next to N on a site of O", "symbol": "Al_Zr–N_O", "level": "(+2/+1)", "lies_on": "site 1 of O's 4 kinds (1 Hf and 2 Zr at a mean 2.11 Å in the crystal)", "method": "Every value is calculated by DFT, and not measured, in our plane-wave PAW DFT code. Each is under its method's name: the screened hybrid HSE06; DD-r²SCAN, which is r²SCAN with a share of 1/ε∞ = 0.205 of unscreened exact exchange; the middle-range hybrid HISS; or plain r²SCAN, whose gap is too narrow. The cell has 144 sites, on r²SCAN's lattice, with one mean-value k-point and smooth cutoffs centred on 510 eV (HSE06 and HISS) and 540 eV (DD-r²SCAN and r²SCAN). Each charge's start came from a search of many sites, shapes and spins in r²SCAN and HSE06, on an earlier build. HSE06 relaxed those starts. To find two states that a downhill path joins, one charge's structure is then given the other charge and relaxed. Each method relaxed both states at those spins, and followed each along the line through the minima, with closed shells kept unpolarised. Lower electronic states were searched for at both minima's structures, and not at the other points. The points take a looser SCF tolerance than the default, which moved a test's energy by under 0.2 meV. Where the carrier leaves its orbital on the defect, the difference of the two curves is extended as a straight line. Levels have Kumagai and Oba's correction (Phys. Rev. B 89, 195205), and count from that method's own band edges. The ions beyond the cell are added, as a second vibration that a point charge displaces, to the relaxation energies, Huang–Rhys factors, light, barriers and cross-sections. Cross-sections follow Alkauskas, Yan and Van de Walle (Phys. Rev. B 90, 075202), on each method's anharmonic curves. All take HSE06's electron–phonon coupling with the bands within 26 meV of the edge, uncorrected for the cell's charge, and a point charge's Sommerfeld factor at HSE06's harmonic mean mass. That analysis is by our own code. There is no spin–orbit coupling, dispersion term, vibrational entropy or narrowing of the gap by vibrations.", "lab_check": {"result": "This kind missed most of the marks that were set before it was compared with measurements. Only its levels passed. The figures are HSE06's, mostly for Si, Ge and GaN, and no gate oxide or silicon nitride was checked.", "levels": "Passed in HSE06 and DD-r²SCAN, and missed in the other two. 55 of 57 were found, and missed by 0.13 eV on average (10% of the gap), and by up to 0.67. DD-r²SCAN's missed by 0.13, HISS's by 0.18 and r²SCAN's by 0.28. Differences within a host missed by 0.14 eV, which is 90% of their mean size, though those over 0.2 eV had the right sign in 93% of pairs. The only three in oxides (Ga₂O₃ and ZnO) were all about 0.4 eV too shallow (34 to 71% of their depth). HSE06's gaps of GaN and AlN are 8% too narrow, and the other hybrids' 5 to 16% too wide. Oxides' gaps may be further off.", "relaxation_energies": "Missed. 20 were too large by 0.17 eV on average (53% of the measured mean), as an offset and not a factor, and the other hybrids' were larger still. In GaN about 0.07 eV of that comes from how the measured ones are defined. Changes within a host were good to 28%, and those over 0.1 eV had the right sign in 96% of pairs. Ten phonon energies were 37% too low, largely as they leave out the ions beyond the cell.", "light": "Missed. All 16 energies were too low, by 0.45 eV on average (17%; DD-r²SCAN's missed by 12% and HISS's by 11%) and by up to 1.3 in ZnO, though changes over 0.2 eV within a host all had the right sign. Ten widths in GaN were within 11% on average, but their order was unreliable.", "cross_sections": "Missed badly. 30 of 44 got a value. The 16 that release under three times their relaxation energy were off by a median factor of 10, and by up to 10⁵. The other 14 were off by a median factor of about 6,000, and by up to 10¹⁰ or more, nearly all too low, as were all 7 at attractive centres.", "barriers": "Missed. The cross-sections' own had a value for only 11, which missed by 0.02 eV on average, or as much as their size. Of the 16 classical barriers on the curves, 8 were under 0.1 eV, and the rest were 0.12 to 2.3 eV. So a high barrier or a small cross-section here doesn't show that the real capture is slow."}, "known_error": "A random sample, of 69 levels of 25 defects, was repeated in HSE06 in a cell about twice as large, at one k-point. In gaps over 2 eV the levels moved by 0.3% of the gap on average, the relaxation energies by 1.5% of their mean and the barriers by 5% of theirs. In narrower gaps those were 1.3%, 7% and 27%, the last mostly in a few cases. Cross-sections typically moved under twofold, but at worst by over 10⁵ (in Ge). By the later, fuller set of those repeats, about one in nine distances between the minima, and one in seven Huang–Rhys factors, moved by 10% or more. Searching 26 crossings in all coordinates changed their barriers by about 20% of their mean, and lowered 5 by over 0.1 eV. In a small cell, VASP's HSE06 repeated 172 sums of the two relaxation energies to 0.3% of their mean in the wider gaps, and to 0.5% in the narrower. In one more it ended in another electronic state, and was 55% higher. A barrier that rests on an extended curve is rough. Searching 61 defects again, with three times the random moves, found a lower state at 7 of their 183 stable charges (4%).", "definitions": "Q is the mass-weighted distance along the straight line from the higher charge's minimum (x = 0) to the lower's (x = 1). A charge's relaxation energy is its energy at the other's structure above its own minimum. Its phonon energy is from the cell's curvature along Q about that minimum, and its Huang–Rhys factor counts the phonons in its relaxation. A barrier on the curves is the least classical energy at which the two states meet, with the carrier at its band's edge. Tunnelling or a crossing off the line can make a real activation energy far lower, and a repulsive centre's field adds to it. Marcus's is (released − λ)²/4λ, for the mean relaxation energy λ, where the two are within twofold. A capture is inverted if it releases more than the final charge's relaxation energy. Light's energies are vertical ones, between the level and that band's edge. They're given where they lie in the gap and both charges keep the carrier on the defect, and don't show that it glows. A width is at half height, for a Gaussian. It takes one vibration along the line for all those in the cell, and so is narrower than they would give wherever soft and stiff ones both take part. A cross-section is for direct capture by many phonons alone, into one final structure, and is the coefficient over √(3kT/m), with the density-of-states mass. It leaves out capture through excited or hydrogen-like states, other vibrations, Auger capture and light, so a real one can be far larger. The carrier is taken to be in its band, though many oxides trap holes by themselves. A host's atom between the sites, with an empty site beside it, has sometimes just swung aside by about 1 Å, with its bonds whole. A small v is a vacancy.", "notes_with_values_in_HSE06_unless_they_name_another_method": ["In this host HSE06 traps a hole with no defect, about 0.35 eV from its band's edge. So a defect binds one only by as much as its level is deeper than that.", "Some of these results are doubtful; see the notes after them."], "band_gap_eV": {"HSE06": 5.62, "DD-r²SCAN": 6.33, "HISS": 6.49, "r²SCAN": 4.47}, "level_above_valence_band_eV": {"HSE06": 0.83, "DD-r²SCAN": 0.98, "HISS": 1.2, "r²SCAN": 1.13}, "distance_between_the_minima_u½Å": {"HSE06": 2.9, "DD-r²SCAN": 2.78, "HISS": 2.68, "r²SCAN": 6.75}, "longest_move_of_an_atom_Å": {"HSE06": 0.19, "DD-r²SCAN": 0.18, "HISS": 0.15, "r²SCAN": 1.01}, "part_of_each_relaxation_energy_from_ions_beyond_the_cell_eV": 0.29, "states": [{"charge": 2, "net_spin_μB": 0, "structure_in_HSE06": "One Al lies 0.53 Å from a 7-fold site of Zr, with 4 O at 1.79 to 1.96 Å and 1 N at 2.00 Å. One N lies between the sites, with 1 O at 1.26 Å, 1 Al at 2.00 Å and 1 Hf at 2.44 Å. A 3-fold site of O is empty, 2.54 Å from the Al and 1.26 Å from the N. Those two atoms are 2.00 Å apart.", "relaxation_energy_eV": {"HSE06": 1.28, "DD-r²SCAN": 1.32, "HISS": 1.5, "r²SCAN": 1.92}, "phonon_energy_meV": {"HSE06": 35, "DD-r²SCAN": 37, "HISS": 41, "r²SCAN": 56}, "Huang_Rhys_factor": {"HSE06": 32.0, "DD-r²SCAN": 31.0, "HISS": 33.0, "r²SCAN": 33.0}}, {"charge": 1, "net_spin_μB": 1, "structure_in_HSE06": "One Al lies 0.49 Å from a 7-fold site of Zr, with 4 O at 1.81 to 2.01 Å and 1 N at 1.93 Å. One N lies between the sites, with 1 O at 1.39 Å, 1 Al at 1.93 Å and 1 Hf at 2.34 Å. A 3-fold site of O is empty, 2.47 Å from the Al and 1.08 Å from the N. Those two atoms are 1.93 Å apart.", "relaxation_is_a_rough_one_from_an_extended_curve_in": "r²SCAN", "relaxation_energy_eV": {"HSE06": 1.47, "DD-r²SCAN": 1.5, "HISS": 1.58, "r²SCAN": 4.16}, "phonon_energy_meV": {"HSE06": 33, "DD-r²SCAN": 35, "HISS": 38, "r²SCAN": 40}, "Huang_Rhys_factor": {"HSE06": 39.0, "DD-r²SCAN": 38.0, "HISS": 38.0, "r²SCAN": 100.0}}], "electron_capture": {"reaction": "Al_Zr–N_O(+2) + e⁻ → Al_Zr–N_O(+1)", "centre": "attractive", "energy_released_eV": {"HSE06": 4.79, "DD-r²SCAN": 5.35, "HISS": 5.3, "r²SCAN": 3.33}, "barrier_rests_on_an_extended_curve_in": "r²SCAN", "barrier_on_the_curves_eV": {"DD-r²SCAN": "over 2.5", "HISS": "over 2.5"}, "Marcus's_barrier_eV": {"HSE06": 2.12, "DD-r²SCAN": "over 2.5", "HISS": 2.28}, "emitted_light_eV": {"HSE06": 3.32, "DD-r²SCAN": 3.86, "HISS": 3.71}, "its_width_at_0_K_eV": {"HSE06": 0.61, "DD-r²SCAN": 0.62, "HISS": 0.65}, "doubts_on_the_cross_section": "In HSE06 the capture releases over three times its relaxation energy, where one vibration gives far too little, and other routes usually take over. An attractive centre often captures much faster through its hydrogen-like states.", "direct_multiphonon_cross_section_at_300_K_cm²": {"HSE06": "under 1e-24", "DD-r²SCAN": "under 1e-24", "HISS": "under 1e-24"}, "in_HSE06": {"coupling_eV_per_u½Å": 0.013, "coupling_taken_at": "Al_Zr–N_O(+2)", "Sommerfeld_factor_at_300_K": 18.0}}, "hole_capture": {"reaction": "Al_Zr–N_O(+1) + h⁺ → Al_Zr–N_O(+2)", "centre": "repulsive", "energy_released_eV": {"HSE06": 0.83, "DD-r²SCAN": 0.98, "HISS": 1.2, "r²SCAN": 1.13}, "barrier_on_the_curves_eV": {"HSE06": 0.05, "DD-r²SCAN": 0.03, "HISS": 0.02}, "Marcus's_barrier_eV": {"HSE06": 0.05, "DD-r²SCAN": 0.03, "HISS": 0.02}, "absorbed_light_that_frees_the_carrier_eV": {"HSE06": 2.3, "DD-r²SCAN": 2.47, "HISS": 2.78}, "direct_multiphonon_cross_section_at_300_K_cm²": {"HSE06": 1.8e-17, "DD-r²SCAN": 3.6e-17, "HISS": 4.4e-17}, "its_range_among_the_hybrids_in_decades": 0.4, "in_HSE06": {"coupling_eV_per_u½Å": 0.016, "coupling_taken_at": "Al_Zr–N_O(+2)", "Sommerfeld_factor_at_300_K": 0.016, "coefficient_at_300_K_cm³_per_s": 1.3e-10, "cross_section_cm²": {"150 K": 3.8e-18, "450 K": 3.7e-17}, "its_activation_energy_near_300_K_eV": 0.05}}, "agreement_between_methods": {"the_level_lies": {"in the gap's lower half": "HSE06, DD-r²SCAN, HISS and r²SCAN"}, "the_lower_barrier_on_the_curves_is": {"the hole's": "HSE06, DD-r²SCAN and HISS", "the electron's": "r²SCAN"}, "the_electron's_capture_is": {"inverted": "HSE06, DD-r²SCAN and HISS", "not inverted": "r²SCAN"}, "the_hole's_capture_is": {"not inverted": "HSE06, DD-r²SCAN, HISS and r²SCAN"}, "range_of_λ_among_the_hybrids_as_percent_of_its_mean": 12}, "atoms_in_HSE06": {"orbital_that_takes_the_carrier": "By Löwdin's projections at x = 0.5 and one k-point, which can make like atoms differ, it has 62% on N1 (mostly p), 16% on O1 (mostly p) and 7% on O7 (mostly p), and 2% on the half of the atoms that is furthest from the defect.", "bonds_and_near_distances_that_change_most_Å_from_+2_to_+1": ["O1–N1 1.257 → 1.395", "Hf2–O1 2.394 → 2.262", "O1–Hf1 3.017 → 2.903", "Zr2–O7 2.206 → 2.102", "Hf1–N1 2.441 → 2.343", "O11–Hf2 2.131 → 2.222"], "columns": "atom | place at x = 0, in Å from the defect's middle | move to x = 1, in Å | moments at x = 0 and 1, in μB | Bader charges likewise", "nearest_atoms": ["Al1 | -0.25 1.24 0.74 | -0.05 -0.14 0.06 | 0.00 0.02 | 2.57 2.57", "N1 | -0.44 -0.36 -0.44 | 0.16 -0.06 0.04 | 0.00 0.71 | -0.20 -0.62", "O1 | -1.70 -0.39 -0.37 | 0.02 0.00 -0.06 | 0.00 0.12 | -0.76 -0.94", "O2 | 1.15 1.87 1.66 | -0.03 -0.03 -0.03 | 0.00 0.00 | -1.50 -1.50", "O3 | -1.41 2.25 1.75 | -0.03 -0.04 0.01 | 0.00 0.00 | -1.49 -1.48", "O4 | -1.19 2.10 -0.74 | 0.04 -0.01 0.01 | 0.00 0.01 | -1.48 -1.47", "O5 | -0.70 -0.12 2.07 | -0.04 0.00 0.15 | 0.00 0.02 | -1.45 -1.47", "O6 | 1.42 -2.95 -0.82 | 0.01 -0.02 0.00 | 0.00 0.00 | -1.40 -1.40", "Hf1 | 0.11 -1.94 -2.21 | -0.03 0.06 0.02 | 0.00 0.01 | 2.75 2.75", "Zr1 | 2.64 -1.92 0.54 | -0.02 0.01 -0.01 | 0.00 0.01 | 2.71 2.71", "O7 | -0.72 -0.16 -2.78 | -0.06 -0.05 -0.18 | 0.00 0.03 | -1.30 -1.35", "O8 | 1.49 1.89 -0.87 | 0.07 0.07 -0.06 | 0.00 0.01 | -1.38 -1.35", "O9 | 3.22 -0.20 -0.31 | 0.00 0.01 -0.01 | 0.00 0.00 | -1.37 -1.37", "O10 | -1.21 -2.90 -0.84 | 0.02 -0.03 0.00 | 0.00 0.01 | -1.38 -1.38", "Hf2 | -2.50 0.92 -2.20 | 0.07 -0.05 0.05 | 0.00 0.02 | 2.77 2.78", "Zr2 | -0.12 0.83 -4.65 | -0.02 -0.01 -0.02 | 0.00 0.00 | 2.75 2.74", "O11 | -4.03 1.83 -3.38 | 0.00 -0.01 0.01 | 0.00 0.00 | -1.38 -1.39"]}, "curves_in_HSE06": {"columns": "x | Q in u½Å | the cell's energy in eV above its own minimum, of Al_Zr–N_O(+2) | of Al_Zr–N_O(+1). Brackets mark a point that the curve leaves out, as one charge's electrons are changing their state there or before it, and a dash one that wasn't obtained.", "points": ["-1.35 | -3.91 | 2.610 | 6.906", "-1.01 | -2.93 | 1.413 | 5.041", "-0.68 | -1.97 | 0.615 | 3.477", "-0.35 | -1.02 | 0.157 | 2.208", "0.00 | 0.00 | 0.000 | 1.183", "0.25 | 0.72 | 0.072 | 0.654", "0.50 | 1.45 | 0.277 | 0.285", "0.75 | 2.17 | 0.594 | 0.070", "1.00 | 2.90 | 0.997 | 0.000", "1.35 | 3.91 | 1.662 | 0.133", "1.75 | 5.07 | (2.473) | 0.589", "2.17 | 6.29 | (3.369) | 1.389", "2.62 | 7.59 | – | 2.588"]}, "host_crystal": {"primitive_cell_Å": ["0.0000 5.0511 0.0000", "-0.0077 0.0000 5.0781", "5.2654 0.0000 -0.0080"], "supercell_matrix": [[-2, 1, -1], [1, -2, -1], [-1, -2, 1]], "nearest_image_Å": 12.5, "means_over_directions_in_r²SCAN": {"optical_permittivity": 4.88, "static_permittivity": 23.6, "mean_longitudinal_optical_phonon_meV": 83}, "masses_of_one_band_and_valley_in_HSE06": {"electron": {"density_of_states": 1.8, "harmonic_mean": 1.8}, "hole": {"density_of_states": 2.5, "harmonic_mean": 1.7}}}, "notes_on_the_results": {"notes_with_values_in_HSE06_unless_they_name_another_method": ["This Al_Zr–N_O(+2) lies 1.21 eV above the lowest that was found at that charge, and so is metastable. The level between the two charges' lowest states is at 2.03 eV from the valence band's edge.", "In Al_Zr–N_O(+2), N has left its site.", "Al_Zr–N_O(+2) is never the lowest charge (a negative U), by at least 0.02 eV: +3 and +1 are equal at 2.05 eV from the valence band's edge.", "At its own structure Al_Zr–N_O(+2) has a lower electronic state than the one whose values are given: by 0.17 eV in HSE06 (net spin 2 μB), 0.38 eV in DD-r²SCAN (net spin 2 μB) and 0.24 eV in HISS (net spin 0 μB).", "At the other charge's structure Al_Zr–N_O(+2) has a lower electronic state than the one whose values are given: by 0.27 eV in HSE06 (net spin 2 μB), 0.43 eV in DD-r²SCAN (net spin 2 μB), 0.40 eV in HISS (net spin 2 μB) and 0.33 eV in r²SCAN (net spin 2 μB).", "In Al_Zr–N_O(+1), N has left its site.", "In r²SCAN an atom ended over 0.25 Å from its start, so the values are for another structure than HSE06's.", "In r²SCAN an atom moves by over 0.6 Å, so one straight vibration describes the change only roughly."]}, "run_times": ["HSE06 relaxation and search for lower electronic states in our DFT code, 4 runs (144 atoms): 28 to 48 s each on one H100.", "HSE06 in our DFT code: both charges' relaxations, the points of both curves, and the searches for lower electronic states (144 atoms): 353 s on one H100.", "HSE06 relaxation of the perfect supercell, and band edges in the primitive cell, in our DFT code (144 atoms): 24 s on one H200.", "HSE06 electron–phonon couplings with the band edges in our DFT code (144 atoms): 64 s on one H100.", "DD-r²SCAN in our DFT code: both charges' relaxations, the points of both curves, and the searches for lower electronic states (144 atoms): 331 s on one H100.", "DD-r²SCAN relaxation of the perfect supercell, and band edges in the primitive cell, in our DFT code (144 atoms): 24 s on one H200.", "HISS in our DFT code: both charges' relaxations, the points of both curves, and the searches for lower electronic states (144 atoms): 620 s on one H100.", "HISS relaxation of the perfect supercell, and band edges in the primitive cell, in our DFT code (144 atoms): 34 s on one H200.", "r²SCAN in our DFT code: both charges' relaxations, the points of both curves, and the searches for lower electronic states (144 atoms): 1,507 s on 32 vCPUs (Intel Xeon 6975P-C).", "r²SCAN relaxation of the perfect supercell, and band edges in the primitive cell, in our DFT code (144 atoms): 17 s on 32 vCPUs (AMD EPYC)."]}